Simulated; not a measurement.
{"formula": "La2NiGe2", "space_group": "C2/m", "property": "band gap", "method": {"name": "HSE06, without phonons or spin–orbit coupling", "program": "dft", "known_error": "In our tests HSE06 closed several narrow gaps, of up to 0.3 eV, and an optical one of 0.75 eV. A zero can also be false where the real crystal has a lower symmetry."}, "caution": "The crystal's structure or ground state is in some doubt; see the notes after the results.", "values": {"band_gap_eV": 0.0}, "structure": {"cell": {"a": 11.44, "b": 4.278, "c": 10.601, "beta": 117.74}, "sites": [["La", "4i", -0.0071, 0, 0.1578], ["La", "4i", 0.192, 0, 0.6095], ["Ni", "4i", 0.288, 0, 0.1583], ["Ge", "4i", 0.3159, 0, 0.9357], ["Ge", "4i", 0.4959, 0, 0.6231]], "relaxed_in": "r²SCAN", "starting_structure": "a guess, made by putting other elements into a structure that a learned potential had relaxed, and scaling its cell"}, "ground_state": {"method": "r²SCAN", "program": "dft", "energy_above_hull_meV_per_atom": 54, "band_gap_eV": 0.0, "magnetic_order": "ferromagnetic", "kind_of_order_is_decided_in_this_method": false}, "notes_on_the_results": {"notes": ["Neither spin has a gap at the Fermi level in HSE06.", "The remaining notes are on the crystal's structure and ground state.", "Another structure of this formula, one from Alexandria in space group C2/m too but with its atoms arranged differently, lies 30 meV per atom below the crystal.", "The magnetic order is undecided, since the lowest states are too close to rank with confidence. DFT often gives a metal weak moments that the real one lacks, so this one's may not be real."]}, "run_times": {"this_property": ["HSE06 single point with band energies (10 atoms, 100 k-points, bands at 14 k-points, spin-polarised): 3.0 min on 16 vCPUs (AMD EPYC)."]}}